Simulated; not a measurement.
{"formula": "RbAu2SbSe4", "space_group": "I222", "property": "Bader charges", "method": {"name": "r²SCAN+rVV10, with Bader's analysis of the density", "program": "our DFT code", "known_error": "In our tests on over 100 crystals, our DFT code's and VASP's mean charges of an element differed by 0.01 e in the median, and by about 0.3 e at most, in perchlorates, where our DFT code's match a calculation with all the electrons."}, "notes": ["A Bader charge is not an oxidation state: in a salt it's usually smaller, and in an alloy it also counts how the atoms share the space.", "Our own script averages the atoms' charges, and gives any maximum of the density on a bond between two like atoms of a non-metal or metalloid to those atoms.", "The values leave out spin–orbit coupling.", "The remaining notes are on the crystal's structure and ground state.", "Without spin–orbit coupling, a narrow gap in r²SCAN+rVV10 of a compound of Sb, Te, Hg or Tl can be too wide as well as too narrow."], "values": {"mean_charges_e": {"Rb": 0.83, "Au": -0.02, "Sb": 1.17, "Se": -0.49}, "mean_basin_volumes_Å3": {"Rb": 28.8, "Au": 28.5, "Sb": 21.9, "Se": 33.4}}, "structure": {"cell": {"a": 6.656, "b": 8.327, "c": 8.848}, "sites": [["Rb", "2a", 0, 0, 0], ["Au", "4j", 0, 0.5, 0.1707], ["Sb", "2c", 0, 0, 0.5], ["Se", "8k", 0.211, 0.1787, 0.333]], "relaxed_in": "r²SCAN+rVV10", "starting_structure": "a calculated one from the Alexandria database"}, "ground_state": {"method": "r²SCAN+rVV10", "program": "our DFT code", "energy_above_hull_meV_per_atom": 63, "magnetic_order": "none"}, "run_times": {"this_property": ["Our DFT code, r²SCAN+rVV10 single point with Bader charges (8 atoms, 192 k-points): 52 s on 4 vCPUs (Intel Xeon)."]}}